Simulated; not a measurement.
{"formula": "TlI", "space_group": "Pm-3m", "property": "relaxed structure and ground state", "method": {"name": "MS2", "program": "VASP 6.6.1", "in_general": "The crystal is relaxed with density functional theory in VASP, a plane-wave PAW code, using MS2, a meta-GGA functional, with spin. DFT starts from a learned potential's guess (PET-MAD or PET-OMat) where that lies near the starting structure, and from the starting structure too where the guess goes far. A few collinear magnetic orders are tried wherever a moment survives, and the relaxation keeps the starting symmetry unless such an order lowers it. All this is at 0 K, for perfectly ordered crystals, without zero-point energy, spin–orbit coupling, a Hubbard U or long-range dispersion forces. VASP gives the energies, forces and stresses, and our own optimiser moves the atoms and the cell, with the stress corrected for the finite cutoff. In our tests, runs on one structure settled in states up to 0.17 eV per atom apart, and volumes were up to 8% too small.", "caveats": ["Spin–orbit coupling, which is left out, may narrow this gap. In our tests on 202 insulators with thallium, pooled over methods from PBE and r²SCAN to hybrids and G₀W₀, it took 0.15 eV off the gap in the median, and up to 1.0."]}, "values": {"volume_Å3_per_atom": 36.9, "density_g_per_cm3": 7.45, "formation_energy_eV_per_atom": -0.559, "band_gap_eV": 1.75, "least_direct_gap_eV": 2.18, "magnetic_order": "none"}, "structure": {"cell": {"a": 4.195}, "sites": [["Tl", "1a", 0, 0, 0], ["I", "1b", 0.5, 0.5, 0.5]], "relaxed_in": "MS2", "starting_structure": "a calculated one from the Materials Project", "before_relaxation": {"space_group": "Pm-3m", "cell": {"a": 4.238}, "sites": [["Tl", "1a", 0, 0, 0], ["I", "1b", 0.5, 0.5, 0.5]]}}, "notes_on_the_results": {"notes": ["Relaxed TlI: space group Pm-3m, 2 atoms in the primitive cell, 36.90 Å³ per atom, 7.45 g/cm³", "Neighbours: Tl has 8 I at 3.63 Å [TlI₈ cube]. I has 8 Tl at 3.63 Å.", "Formation energy: −0.559 eV per atom, from hcp Tl (space group P6_3/mmc) and solid I₂ (space group Cmce).", "Magnetism: no moments survive from a start with parallel spins.", "Band gap (MS2): 1.75 eV, indirect, from a point near k = (0.18, 0.18, 0.16) to R. The least direct gap is 2.18 eV, at X. Spin–orbit coupling, which is left out, may narrow this gap. In our tests on 202 insulators with thallium, pooled over methods from PBE and r²SCAN to hybrids and G₀W₀, it took 0.15 eV off the gap in the median, and up to 1.0. Here k is in the reciprocal axes of the conventional cell."]}, "run_times": {"this_calculation": ["VASP, MS2 single point (2 atoms, 54 k-points, spin-polarised, light settings): 17 s on 4 vCPUs (Intel Xeon).", "The learned potential PET-OMat, finite-difference Hessian to precondition DFT's relaxation, 2 runs (2 atoms): 6 to 8 s each on 4 vCPUs.", "VASP, MS2 relaxation, 2 runs (2 atoms): 49 s (54 k-points, 4 steps) and 60 s (256 k-points, 3 steps) on 4 vCPUs (Intel Xeon).", "VASP, MS2 single point with band energies (2 atoms, 128 k-points, bands at 81 k-points): 81 s on 4 vCPUs (AMD EPYC).", "Together these used 15 vCPU-minutes."]}}